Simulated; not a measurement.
{"material": "amorphous Zr₇₄Hf₂₀Ba₆ oxide", "family": "amorphous high-κ oxides", "design": {"base": "Zr", "second": "Hf", "second_percent": 20, "third": "Ba", "third_percent": 6, "fourth": null, "fourth_percent": 0, "nitrogen": 0}, "nominal_atomic_percent": {"Ba": 2.04, "Hf": 6.8, "O": 65.99, "Zr": 25.17}, "method": "One cell of this glass, which learned potentials quenched from the melt and DFT then relaxed. One cell's values scatter about the glass's. Springs kept the hot anions from pairing. So fast a quench leaves more disorder than a real glass has, and the composition may really crystallise or unmix. VASP then calculated the cells in r²SCAN+rVV10 at one k-point, without spin. A cell counts as relaxed if no force is over 0.15 eV/Å. A learned potential proposes how the ions follow a strain or a field, and directions in which it slides are pinned. That can leave one cell's modulus a fifth too high. The moduli are Voigt's averages, an upper bound. Neighbours are counted within 1.32 times the cation's usual distance to its three nearest anions, and their means are over the cations. The mean bond length averages each kind of bond's median. The formation energy is from the elements' crystals and molecules, whose runs had their own cutoff and k-meshes, with no correction. The electrons' responses are plain r²SCAN's. The spectrum is of independent electrons on a finer mesh, with the empty bands raised by HSE06's shift. Tauc's line is fitted where α is 30,000 to 200,000 per cm, and no gap is given where it ends well below the cells' lowest transitions. The index is at 633 nm, from ε∞ in a finite field, with that spectrum's dispersion.", "check_against_measurements": {"summary": "Against measurements on dense films and bulk glasses of oxides and oxynitrides, this method's mean error, and its root-mean-square error in a change, were: density 1% low and 5% (45 cases); Young's modulus 18% low and 21% (29 cases); index 1% high and 3% (34 cases); dielectric constant κ 3% low and 37% (76 cases); Tauc gap 13% low and 23% (31 cases, and 1 with no value). Over amorphous materials of all sorts, they were 1% high and 2% for 50 bond lengths, and 1% high and 13% for 53 coordination numbers. No formation energy or thermal conductivity was compared.", "properties": {"density": {"bar": "met", "least_change_taken_as_resolved": "12%"}, "Young's modulus": {"bar": "missed, with an error in a change of 21% (23% among films), against a bar of 11% and 64% for predicting no change", "least_change_taken_as_resolved": "26%"}, "refractive index": {"bar": "missed, with an error in a change of 4.1% among films, against a bar of 3.5% and 19% for predicting no change", "least_change_taken_as_resolved": "7%"}, "dielectric constant κ": {"bar": "missed, with an error in a change of 37% (45% among films), against a bar of 15% and 90% for predicting no change", "least_change_taken_as_resolved": "57%"}, "Tauc gap": {"bar": "missed, with an error in a change of 23%, against a bar of 9% and 39% for predicting no change", "least_change_taken_as_resolved": "26%"}, "mean bond length": {"bar": "missed, with an error in a change of 2.7% among films, against a bar of 2% and 22% for predicting no change", "least_change_taken_as_resolved": "4%"}, "mean coordination number": {"bar": "missed, with an error in a change of 13% (15% among films), against a bar of 10% and 69% for predicting no change", "least_change_taken_as_resolved": "17%"}}}, "known_limit": "In the comparison with measurements, five of nine films with much La or Zr had a calculated κ of 1.6 to 1.8 times the measured one, though two of LaLuO₃ had a third too little. So a rise in κ that comes from adding either may not be real.", "atoms_in_the_cell": {"Ba": 2, "Hf": 7, "O": 66, "Zr": 25}, "density_g_per_cm3": 5.94, "youngs_modulus_gpa": 127.589, "mean_coordination": 6.324, "mean_bond_length_angstrom": 2.186, "formation_energy_ev_per_atom": -3.652, "static_dielectric_constant": 19.834, "refractive_index": 2.091, "tauc_gap_ev": 5.335, "bulk_modulus_gpa": 120.942, "shear_modulus_gpa": 48.177, "electronic_dielectric_constant": 4.234, "hse06_gap_between_levels_at_gamma_ev": 5.115, "failures": [], "structure_from_the_learned_potential": {"cubic_cell_side_angstrom": 11.082, "positions_angstrom": {"Ba": [[6.205, 7.484, 0.847], [5.484, 2.312, 4.221]], "Hf": [[9.676, 4.31, 3.999], [8.949, 8.347, 9.222], [8.506, 3.031, 6.645], [7.171, 3.957, 1.274], [0.456, 10.418, 9.043], [10.478, 2.568, 1.383], [6.038, 11.057, 7.937]], "O": [[7.433, 9.537, 8.289], [10.571, 4.15, 0.058], [5.251, 4.69, 5.288], [2.152, 8.046, 6.702], [0.733, 7.121, 1.655], [4.389, 10.848, 0.814], [3.514, 1.799, 2.813], [4.679, 3.717, 8.975], [4.556, 1.196, 8.586], [7.664, 9.936, 0.854], [6.351, 4.874, 2.751], [9.382, 8.0, 0.115], [9.648, 6.074, 5.2], [1.318, 2.076, 1.332], [0.647, 5.551, 7.367], [10.274, 0.843, 8.168], [9.958, 0.69, 2.264], [9.426, 10.273, 9.789], [0.066, 3.047, 3.318], [6.224, 2.075, 1.238], [4.835, 6.575, 7.676], [6.75, 0.595, 9.954], [6.059, 7.848, 5.588], [8.583, 7.448, 7.273], [3.194, 8.158, 1.31], [1.239, 10.774, 7.112], [3.222, 3.781, 6.934], [7.377, 7.543, 3.36], [7.406, 1.599, 7.631], [8.486, 9.421, 4.921], [8.809, 3.382, 2.286], [9.785, 1.304, 11.034], [7.115, 6.992, 9.377], [9.862, 9.274, 2.691], [5.92, 10.9, 5.941], [0.514, 9.721, 11.076], [0.972, 2.824, 7.807], [5.574, 4.61, 0.061], [7.563, 3.103, 10.248], [2.165, 8.374, 3.787], [2.86, 5.186, 1.472], [0.749, 6.335, 10.312], [9.402, 3.501, 8.522], [1.643, 5.37, 4.426], [3.677, 2.496, 10.876], [10.452, 3.531, 5.882], [4.932, 9.219, 8.051], [8.137, 5.497, 0.367], [9.257, 1.281, 5.63], [3.399, 6.794, 9.996], [5.434, 9.651, 2.855], [1.902, 10.814, 2.051], [1.819, 0.868, 9.688], [9.715, 5.944, 2.656], [7.296, 0.273, 3.413], [1.74, 2.219, 5.325], [4.338, 6.861, 3.299], [9.656, 6.042, 9.254], [7.085, 4.471, 7.556], [2.955, 10.704, 4.496], [2.076, 4.08, 9.682], [2.195, 9.155, 9.362], [10.882, 8.367, 5.235], [7.965, 3.723, 4.896], [0.288, 0.068, 4.653], [10.742, 8.588, 8.299]], "Zr": [[9.762, 10.191, 0.841], [9.357, 7.671, 3.801], [9.355, 11.054, 4.028], [0.165, 4.532, 9.137], [8.696, 1.307, 9.396], [6.308, 0.031, 1.538], [2.83, 2.476, 8.669], [0.139, 1.325, 6.395], [2.666, 0.863, 0.477], [5.042, 4.692, 7.239], [1.745, 7.94, 11.041], [10.541, 7.132, 6.762], [3.59, 4.882, 10.817], [3.348, 8.001, 8.239], [2.324, 6.505, 2.897], [5.901, 6.222, 4.148], [5.618, 2.309, 10.214], [1.733, 1.428, 3.396], [1.57, 9.521, 5.403], [6.548, 9.61, 4.565], [1.446, 4.154, 5.972], [7.96, 5.008, 9.394], [3.362, 9.651, 2.727], [6.539, 7.846, 7.557], [10.216, 6.192, 0.613]]}}, "structure_relaxed_by_dft": {"cubic_cell_side_angstrom": 11.076, "positions_angstrom": {"Ba": [[6.175, 7.473, 0.862], [5.456, 2.305, 4.185]], "Hf": [[9.664, 4.319, 4.003], [8.943, 8.347, 9.226], [8.503, 3.037, 6.653], [7.165, 3.945, 1.27], [0.465, 10.413, 9.039], [10.459, 2.577, 1.384], [6.024, 11.035, 7.93]], "O": [[7.435, 9.544, 8.283], [10.545, 4.147, 0.049], [5.251, 4.672, 5.278], [2.126, 8.028, 6.707], [0.739, 7.105, 1.658], [4.385, 10.836, 0.793], [3.486, 1.732, 2.767], [4.656, 3.728, 8.977], [4.561, 1.217, 8.552], [7.682, 9.923, 0.852], [6.342, 4.877, 2.738], [9.394, 7.996, 0.113], [9.651, 6.081, 5.204], [1.299, 2.087, 1.316], [0.658, 5.542, 7.365], [10.279, 0.85, 8.177], [10.036, 0.695, 2.284], [9.429, 10.274, 9.783], [0.064, 3.067, 3.315], [6.216, 2.077, 1.239], [4.837, 6.566, 7.662], [6.726, 0.576, 9.96], [6.069, 7.848, 5.591], [8.586, 7.454, 7.273], [3.191, 8.153, 1.33], [1.245, 10.774, 7.113], [3.222, 3.751, 6.911], [7.373, 7.559, 3.362], [7.408, 1.589, 7.64], [8.49, 9.425, 4.929], [8.794, 3.376, 2.3], [9.736, 1.299, 11.058], [7.123, 7.002, 9.383], [9.862, 9.281, 2.697], [5.923, 10.884, 5.93], [0.515, 9.712, 11.063], [0.964, 2.822, 7.788], [5.584, 4.613, 0.044], [7.559, 3.094, 10.246], [2.165, 8.373, 3.792], [2.895, 5.183, 1.479], [0.754, 6.325, 10.304], [9.393, 3.512, 8.518], [1.629, 5.382, 4.426], [3.681, 2.498, 10.875], [10.435, 3.536, 5.878], [4.929, 9.216, 8.049], [8.134, 5.489, 0.363], [9.256, 1.283, 5.633], [3.399, 6.796, 10.003], [5.432, 9.661, 2.837], [1.866, 10.793, 2.038], [1.825, 0.862, 9.684], [9.706, 5.945, 2.654], [7.309, 0.272, 3.389], [1.728, 2.216, 5.299], [4.349, 6.867, 3.326], [9.655, 6.052, 9.237], [7.073, 4.466, 7.556], [2.957, 10.697, 4.5], [2.071, 4.069, 9.676], [2.199, 9.147, 9.357], [10.871, 8.377, 5.243], [7.95, 3.741, 4.904], [0.292, 0.064, 4.655], [10.744, 8.583, 8.308]], "Zr": [[9.775, 10.193, 0.851], [9.365, 7.673, 3.809], [9.348, 11.057, 4.03], [0.162, 4.528, 9.127], [8.682, 1.279, 9.395], [6.308, 0.028, 1.506], [2.821, 2.464, 8.659], [0.14, 1.323, 6.399], [2.667, 0.864, 0.495], [5.032, 4.677, 7.229], [1.754, 7.932, 11.038], [10.559, 7.138, 6.777], [3.591, 4.87, 10.804], [3.348, 7.985, 8.237], [2.332, 6.509, 2.897], [5.918, 6.209, 4.159], [5.611, 2.311, 10.194], [1.679, 1.418, 3.376], [1.566, 9.515, 5.402], [6.552, 9.592, 4.548], [1.44, 4.148, 5.962], [7.958, 5.01, 9.395], [3.355, 9.668, 2.733], [6.548, 7.841, 7.556], [10.209, 6.188, 0.612]]}}, "run_times": ["melt and quench on the learned potential PET-MAD-S 1.6 (with VASP's single points, to correct its pressure), 6 runs (97 to 103 atoms): 7,470 to 9,944 s each on 4 vCPUs (AMD EPYC).", "r²SCAN+rVV10 relaxation in VASP, 6 runs (97 to 103 atoms): 342 to 1,683 s each on 16 vCPUs (AMD EPYC, Intel Xeon).", "r²SCAN response to a field in VASP, 4 runs (100 to 103 atoms): 2,656 to 3,614 s each on 16 vCPUs (AMD EPYC).", "r²SCAN+rVV10 force constants in VASP, 4 runs (100 to 103 atoms): 708 to 1,315 s each on 16 vCPUs (AMD EPYC).", "r²SCAN+rVV10 elastic constants in VASP, 6 runs (97 to 103 atoms): 1,000 to 1,953 s each on 16 vCPUs (AMD EPYC, Intel Xeon).", "HSE06 levels in VASP, 4 runs (100 to 103 atoms): 354 to 652 s each on 16 vCPUs (AMD EPYC).", "r²SCAN optical spectrum in VASP, 4 runs (100 to 103 atoms): 585 to 2,202 s each on 16 vCPUs (AMD EPYC, Intel Xeon)."]}